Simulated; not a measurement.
{"formula": "SiC", "space_group": "F-43m", "property": "relaxed structure and ground state", "method": {"name": "LDA", "program": "dft", "in_general": "The crystal is relaxed with density functional theory in a plane-wave PAW code, using LDA, the local density approximation, with spin. DFT starts from a learned potential's guess (PET-MAD or PET-OMat) where that lies near the starting structure, and from the starting structure too where the guess goes far. A few collinear magnetic orders are tried wherever a moment survives, and the relaxation keeps the starting symmetry unless such an order lowers it. All this is at 0 K, for perfectly ordered crystals, without zero-point energy, spin–orbit coupling, a Hubbard U or long-range dispersion forces.", "caveats": ["Its PAW files were made for PBE, and in tests two programs' LDA formation energies typically differed by 0.01 eV per atom, and by 0.02 in oxides."]}, "structure": {"cell": {"a": 4.329}, "sites": [["Si", "4a", 0, 0, 0], ["C", "4c", 0.25, 0.25, 0.25]], "relaxed_in": "LDA", "starting_structure": "a measured one from the Crystallography Open Database", "before_relaxation": {"space_group": "F-43m", "cell": {"a": 4.358}, "sites": [["Si", "4a", 0, 0, 0], ["C", "4c", 0.25, 0.25, 0.25]]}}, "values": {"volume_Å3_per_atom": 10.14, "density_g_per_cm3": 3.28, "formation_energy_eV_per_atom": -0.285, "band_gap_eV": 1.3, "least_direct_gap_eV": 4.53, "magnetic_order": "none"}, "measured": ["Measured at an unlisted temperature: a = 4.358 Å (Burdick and Owen, Journal of the American Chemical Society, 1918; COD 1011031). Cells that old were often given in kX units, and so may be 0.2% too short. The relaxed volume is 2.0% smaller."], "notes_on_the_results": {"notes": ["Relaxed SiC: space group F-43m, 2 atoms in the primitive cell, 10.14 Å³ per atom, 3.28 g/cm³", "Neighbours: Si has 4 C at 1.87 Å [SiC₄ tetrahedron]. C has 4 Si at 1.87 Å. The shortest Si–Si distance is 3.06 Å.", "Formation energy: −0.285 eV per atom, from Si (space group Fd-3m) and graphite (space group P6_3/mmc).", "Magnetism: no moments survive from a start with parallel spins.", "Band gap (LDA): 1.30 eV, indirect, from Γ to X. The least direct gap is 4.53 eV, at X."]}, "run_times": {"this_calculation": ["LDA single point, 2 runs (2 atoms): 1 s (432 k-points, spin-polarised) and 1 s (12×12×12 k-mesh) on 4 vCPUs (Intel Xeon).", "LDA relaxation (2 atoms, 432 k-points, 5 steps): 2 s on 4 vCPUs (Intel Xeon).", "LDA single point with band energies, 4 runs (2 atoms, 432 k-points): from 1 s (bands at 108 k-points) to 1 s (bands at 4 k-points) on 4 vCPUs (Intel Xeon), summing to 4 s.", "Together these used 32 vCPU-seconds."]}}